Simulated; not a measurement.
{"formula": "Al3S3I", "space_group": "Pnma", "property": "relaxed structure and formation energy", "method": {"name": "r²SCAN+rVV10", "program": "dft", "known_error": "On crystals of molecules or chains in our tests, it missed measured formation enthalpies by 0.07 eV per atom and volumes by 3% on average. Its competing phases and elements may have used any of our builds. Put on one zero, their energies agreed within 0.13 meV per atom in nine of ten, but about one magnetic run in fifty ended in another state."}, "notes": ["The values with spin–orbit coupling rest on a further run, with no atom moved. All the others leave it out.", "The hull is built from a list of measured and predicted phases of these elements, in the same method. Most of those were relaxed by a learned potential and then loosely by DFT, which in a few left the potential's cell as it was.", "A label such as Al1 counts that element's sites, in the structure's order.", "The formation energy is relative to fcc Al, orthorhombic S₈ and solid I₂.", "Our list of phases has no other structure of this formula, so none was compared.", "The gap in r²SCAN+rVV10 is typically 20 to 30% too narrow, by our tests."], "caution": "Some of these results are doubtful; see the notes after them.", "values": {"formation_energy_eV_per_atom": -0.979, "energy_above_hull_meV_per_atom": 67, "cohesive_energy_eV_per_atom": 4.11, "band_gap_eV": 2.13, "gap_is_direct": true, "least_direct_gap_eV": 2.13, "density_g_per_cm3": 2.86, "volume_Å3_per_atom": 25.17, "magnetic_order": "none", "formation_energy_with_spin_orbit_eV_per_atom": -0.975, "band_gap_with_spin_orbit_eV": 2.08, "least_direct_gap_with_spin_orbit_eV": 2.08, "dimensions_of_bonding": 1, "is_polar": false, "nearest_neighbours_Å": {"Al–S": 2.27, "Al–I": 2.47}, "neighbours": {"Al1": "3 S at 2.30 Å and 1 Al at 2.56 Å [AlS₃, with angles of 107 and 112°]", "Al2": "3 S (1 at 2.27 and 2 at 2.33 Å) and 1 I at 2.47 Å [AlS₃I tetrahedron, angles 105 to 112°]", "Al3": "3 S (1 at 2.33 and 2 at 2.36 Å) and 1 Al at 2.56 Å [AlS₃, with angles of 101 and 103°]", "S1, S2 and S3": "3 Al at 2.27 to 2.36 Å", "I": "1 Al at 2.47 Å"}, "lowest_mixture_of_other_formulas": [{"formula": "Al2S3", "space_group": "I4_1/amd", "share_of_atoms": 0.476, "formation_energy_eV_per_atom": -1.26, "structure_is_from": "the Materials Project"}, {"formula": "AlSI", "space_group": "Pca2_1", "share_of_atoms": 0.429, "formation_energy_eV_per_atom": -1.04, "structure_is_from": "Alexandria"}, {"formula": "Al", "share_of_atoms": 0.095}], "energy_above_that_mixture_meV_per_atom": 67}, "structure": {"cell": {"a": 10.637, "b": 3.698, "c": 17.923}, "sites": [["Al", "4c", 0.0235, 0.25, 0.1158], ["Al", "4c", 0.197, 0.25, 0.6275], ["Al", "4c", 0.1306, 0.25, 0.9882], ["S", "4c", 0.0987, 0.25, 0.8596], ["S", "4c", 0.234, 0.25, 0.5025], ["S", "4c", 0.2085, 0.25, 0.1828], ["I", "4c", 0.4692, 0.25, 0.8447]], "relaxed_in": "r²SCAN+rVV10", "before_relaxation": {"source": "a guess, made by putting other elements into a known structure and scaling its cell", "space_group": "Pnma", "cell": {"a": 10.63, "b": 3.873, "c": 18.727}, "sites": [["Al", "4c", 0.0478, 0.25, 0.101], ["Al", "4c", 0.1643, 0.25, 0.6328], ["Al", "4c", 0.1694, 0.25, 0.9924], ["S", "4c", 0.0927, 0.25, 0.8656], ["S", "4c", 0.1769, 0.25, 0.5], ["S", "4c", 0.2261, 0.25, 0.1905], ["I", "4c", 0.4511, 0.25, 0.8313]]}}, "notes_on_the_results": {"notes": ["DFT reaches this structure both by itself and after a learned potential has taken the relaxation's first steps. No distortion of lower symmetry was looked for, except any that an order of spins or orbitals brings, so the crystal may be unstable against one.", "The crystal's relaxation moved far from the starting structure.", "Through their 3 S, Al1 and Al3 each share corners with 6 Al (Al–S–Al 84 to 107°). Through its 3 S and 1 I, Al2 shares corners with 6 Al (Al–S–Al 98 to 105°).", "The strongest bonds, judged by their lengths, form chains, and the shortest contact between those is S–I at 3.91 Å.", "No moments survive from a start with parallel spins.", "The band gap is direct, at Γ."]}, "run_times": {"relaxation_and_ground_state": ["The learned potential PET-MAD, first guess at the structure, which DFT may not use (28 atoms): 10 s on 4 vCPUs (Intel Xeon).", "r²SCAN+rVV10 single point, 2 runs (28 atoms, spin-polarised): 15 s (16 k-points) and 16 s (12 k-points) on 16 vCPUs (Intel Xeon).", "r²SCAN+rVV10 single point (28 atoms, 10 k-points): 17 s on 4 vCPUs (Intel Xeon).", "r²SCAN+rVV10 relaxation, 4 runs (28 atoms): from 12 s (10 k-points, 10 steps) to 21 s (10 k-points, 6 steps) on 16 vCPUs, summing to 64 s.", "r²SCAN+rVV10 single point with band energies, 2 runs (28 atoms, 16 k-points): 13 s (bands at 4 k-points) and 22 s (bands at 45 k-points) on 16 vCPUs (Intel Xeon).", "r²SCAN+rVV10+SOC single point with band energies (28 atoms, 10 k-points, bands at 11 k-points): 32 s on 16 vCPUs (Intel Xeon).", "Together these used 45 vCPU-minutes."]}}